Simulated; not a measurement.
{"material": "amorphous Ta₀.₇La₀.₃O₂.₂ on monolayer WSe₂", "family": "amorphous insulators on monolayer channels", "design": {"channel": "WSe2", "host": "Ta", "guest": "La", "share": 0.3, "nitrogen": 0}, "what": "one cell of amorphous Ta₀.₇La₀.₃O₂.₂", "formula": "La9Ta21O66", "method": "Quenched from the melt with the learned potential PET-MAD, which also gave the vibrations, and relaxed with its cell in r²SCAN (our DFT code). The gap with vibrations is from one snapshot, so its difference from the gap at rest is noisy. A gap is at Γ. It passes over one filled level for every 20 anions, and up to as many empty ones that are spread over fewer than ten atoms. The optical permittivity is from r²SCAN in VASP.", "check_against_measurements": {"summary": "This method failed its check, against 20 barriers for holes by photoemission on MoS₂ and WS₂ of one or more layers. A change of insulator was 1.31 eV off (root mean square), where 0.5 was allowed and predicting no change gives 1.28. The values were 1.0 eV off, and the worst, one each of TiO₂ and ZnO, 2.5 eV. Three changes of channel on silica were 0.95 eV off, against 0.57. Six conduction edges by internal photoemission were from 0.4 eV too low to 1.4 eV too high. These figures are from before hydrogen was tethered to the anions in the melt. The channel's gap, which the barrier for electrons subtracts, is unchecked, as are the density, the permittivity and the bonds.", "properties": {}}, "caveats": ["By our own rule, a cell is partly crystallised if its cations' strongest Bragg peak is over half a perfect crystal's. Glassy ones have 0.15 to 0.4 of it, and some lie between.", "The hybrid's gaps of these glasses can miss those of real films by about 2 eV either way. Silica's is 9.9 eV against a measured 8.9 (Afanas'ev and Stesmans, 2000)."], "quench_ps": 13.8, "partly_crystallised": false, "density_g_cm3": 7.457, "optical_permittivity_zz": 4.264, "gap_ev": {"r2scan": 4.204, "hse06": 5.168, "dielectric_dependent_pbe0": 5.793, "dielectric_dependent_pbe0_with_vibrations": 5.739}, "cations": {"La": {"anions_around": 7.667, "median_bond_angstrom": 2.509}, "Ta": {"anions_around": 5.857, "median_bond_angstrom": 1.971}}, "largest_force_left_ev_angstrom": 0.05, "structure_from_learned_potential": {"lattice_angstrom": [[11.103, 0.0, 0.0], [0.0, 11.103, 0.0], [0.0, 0.0, 11.103]], "sites_fractional": [["O", 0.7036, 0.7003, 0.3026], ["Ta", 0.519, 0.8943, 0.5591], ["O", 0.6562, 0.9142, 0.1751], ["O", 0.1342, 0.9073, 0.7526], ["Ta", 0.5646, 0.7995, 0.2561], ["Ta", 0.7919, 0.0243, 0.888], ["O", 0.9283, 0.5578, 0.0617], ["O", 0.08, 0.3514, 0.9143], ["O", 0.7678, 0.4829, 0.5575], ["O", 0.9435, 0.6217, 0.3807], ["Ta", 0.9807, 0.9611, 0.3513], ["O", 0.2163, 0.088, 0.5656], ["Ta", 0.4246, 0.5714, 0.4398], ["O", 0.4774, 0.7227, 0.8733], ["O", 0.4347, 0.5044, 0.6287], ["La", 0.6329, 0.6093, 0.6745], ["Ta", 0.2483, 0.0439, 0.7339], ["O", 0.693, 0.8777, 0.9126], ["Ta", 0.5409, 0.5743, 0.001], ["O", 0.3864, 0.1633, 0.758], ["O", 0.8051, 0.2323, 0.7118], ["La", 0.2863, 0.2824, 0.2513], ["O", 0.0673, 0.0253, 0.0653], ["O", 0.2483, 0.0231, 0.9068], ["O", 0.3617, 0.4369, 0.3738], ["O", 0.7793, 0.7171, 0.5535], ["O", 0.8329, 0.2767, 0.1193], ["O", 0.2706, 0.643, 0.495], ["O", 0.9167, 0.6575, 0.8224], ["O", 0.4112, 0.9325, 0.7119], ["La", 0.9419, 0.8113, 0.6677], ["O", 0.1387, 0.0246, 0.3269], ["O", 0.5644, 0.1987, 0.0676], ["O", 0.2014, 0.7967, 0.3163], ["O", 0.7871, 0.4421, 0.3344], ["O", 0.526, 0.311, 0.8457], ["O", 0.2947, 0.3141, 0.5899], ["O", 0.6184, 0.8374, 0.6982], ["O", 0.3692, 0.0984, 0.2815], ["Ta", 0.4661, 0.1687, 0.9378], ["La", 0.6794, 0.1232, 0.2351], ["La", 0.2186, 0.544, 0.6791], ["O", 0.4686, 0.996, 0.9487], ["O", 0.0778, 0.2531, 0.1637], ["O", 0.6037, 0.4509, 0.0859], ["Ta", 0.9822, 0.5329, 0.906], ["O", 0.4012, 0.8673, 0.2147], ["Ta", 0.2372, 0.4032, 0.9609], ["Ta", 0.7867, 0.1065, 0.5858], ["O", 0.8391, 0.9967, 0.7201], ["O", 0.1289, 0.1694, 0.7609], ["O", 0.5757, 0.2887, 0.3255], ["O", 0.4976, 0.727, 0.5408], ["O", 0.5699, 0.3146, 0.5879], ["O", 0.3178, 0.4064, 0.807], ["Ta", 0.3003, 0.9527, 0.3279], ["La", 0.2623, 0.6623, 0.155], ["O", 0.0363, 0.8441, 0.4719], ["O", 0.9776, 0.1769, 0.5954], ["O", 0.0709, 0.3757, 0.6628], ["La", 0.7157, 0.3355, 0.9475], ["O", 0.1991, 0.4488, 0.1199], ["O", 0.9389, 0.8919, 0.9081], ["O", 0.9185, 0.1652, 0.9093], ["O", 0.581, 0.9005, 0.396], ["O", 0.63, 0.0422, 0.5804], ["La", 0.9837, 0.4331, 0.2452], ["O", 0.8148, 0.0314, 0.0599], ["O", 0.6452, 0.5385, 0.8717], ["O", 0.1518, 0.564, 0.8899], ["O", 0.1602, 0.7886, 0.0186], ["O", 0.9064, 0.0979, 0.2623], ["O", 0.5934, 0.5305, 0.4412], ["Ta", 0.4346, 0.3297, 0.69], ["O", 0.885, 0.4104, 0.8295], ["Ta", 0.1095, 0.9207, 0.9387], ["O", 0.8606, 0.9935, 0.4756], ["Ta", 0.9572, 0.1555, 0.1043], ["O", 0.7673, 0.2168, 0.4511], ["O", 0.3637, 0.9271, 0.4801], ["O", 0.1214, 0.2987, 0.4015], ["O", 0.4441, 0.6589, 0.2939], ["Ta", 0.5283, 0.8741, 0.8427], ["Ta", 0.7833, 0.6036, 0.4267], ["Ta", 0.9715, 0.2637, 0.7635], ["Ta", 0.6687, 0.3583, 0.4422], ["O", 0.3749, 0.5353, 0.0044], ["La", 0.8125, 0.7946, 0.0826], ["O", 0.3283, 0.258, 0.0079], ["O", 0.1397, 0.5724, 0.301], ["O", 0.0632, 0.6473, 0.5895], ["O", 0.654, 0.1152, 0.8696], ["Ta", 0.1365, 0.2419, 0.5561], ["O", 0.5902, 0.7088, 0.0929], ["Ta", 0.1116, 0.6875, 0.4261], ["O", 0.9364, 0.8495, 0.24]]}, "structure_after_r2scan": {"lattice_angstrom": [[10.986, -0.101, -0.251], [-0.101, 11.119, -0.097], [-0.251, -0.097, 11.139]], "sites_fractional": [["O", 0.7111, 0.6929, 0.2975], ["Ta", 0.5197, 0.8913, 0.5632], ["O", 0.6618, 0.9163, 0.1872], ["O", 0.1588, 0.8937, 0.7636], ["Ta", 0.5692, 0.7951, 0.2534], ["Ta", 0.7979, 0.0137, 0.8832], ["O", 0.9264, 0.5642, 0.0505], ["O", 0.0743, 0.3559, 0.9055], ["O", 0.7729, 0.4809, 0.5638], ["O", 0.9502, 0.6187, 0.4029], ["Ta", 0.9868, 0.9603, 0.3537], ["O", 0.1903, 0.0909, 0.5682], ["Ta", 0.4251, 0.5672, 0.4408], ["O", 0.4689, 0.7139, 0.8539], ["O", 0.4377, 0.5069, 0.6303], ["La", 0.648, 0.6117, 0.6789], ["Ta", 0.2399, 0.0449, 0.7236], ["O", 0.7014, 0.8639, 0.9124], ["Ta", 0.5421, 0.5663, 0.9976], ["O", 0.3772, 0.1581, 0.7475], ["O", 0.8012, 0.2259, 0.7079], ["La", 0.2762, 0.2806, 0.2434], ["O", 0.0812, 0.0446, 0.0651], ["O", 0.2688, 0.0459, 0.9095], ["O", 0.3556, 0.4355, 0.3661], ["O", 0.782, 0.7173, 0.5538], ["O", 0.8126, 0.2613, 0.1202], ["O", 0.2754, 0.634, 0.5007], ["O", 0.8942, 0.6535, 0.8092], ["O", 0.411, 0.9244, 0.7119], ["La", 0.952, 0.8103, 0.671], ["O", 0.1466, 0.0248, 0.3257], ["O", 0.546, 0.1886, 0.0568], ["O", 0.2134, 0.7965, 0.3306], ["O", 0.7883, 0.438, 0.3427], ["O", 0.5066, 0.2979, 0.8481], ["O", 0.2955, 0.3016, 0.5779], ["O", 0.6253, 0.8434, 0.7007], ["O", 0.3742, 0.0998, 0.2679], ["Ta", 0.4318, 0.1556, 0.9324], ["La", 0.6635, 0.1359, 0.2306], ["La", 0.2765, 0.6296, 0.7194], ["O", 0.4743, 0.9831, 0.9499], ["O", 0.0633, 0.2656, 0.1628], ["O", 0.6035, 0.4447, 0.0826], ["Ta", 0.9721, 0.5356, 0.894], ["O", 0.4046, 0.8626, 0.2127], ["Ta", 0.2329, 0.4141, 0.9535], ["Ta", 0.7905, 0.0988, 0.5808], ["O", 0.8451, 0.9933, 0.7172], ["O", 0.108, 0.1452, 0.7759], ["O", 0.5697, 0.2976, 0.3298], ["O", 0.4871, 0.7227, 0.5547], ["O", 0.5666, 0.3196, 0.5938], ["O", 0.3106, 0.4233, 0.7961], ["Ta", 0.3086, 0.9556, 0.3234], ["La", 0.2625, 0.6646, 0.1617], ["O", 0.0466, 0.8466, 0.4767], ["O", 0.9715, 0.1782, 0.5903], ["O", 0.0691, 0.3692, 0.6668], ["La", 0.7054, 0.317, 0.9342], ["O", 0.2, 0.4526, 0.1144], ["O", 0.9602, 0.8931, 0.9017], ["O", 0.9069, 0.1676, 0.9151], ["O", 0.5809, 0.8734, 0.4044], ["O", 0.6296, 0.0377, 0.5733], ["La", 0.9769, 0.4413, 0.2431], ["O", 0.8288, 0.0114, 0.0567], ["O", 0.6353, 0.5248, 0.8661], ["O", 0.1443, 0.5743, 0.8884], ["O", 0.1841, 0.8105, 0.0284], ["O", 0.9103, 0.0926, 0.2638], ["O", 0.5962, 0.5324, 0.4483], ["Ta", 0.4258, 0.3387, 0.6887], ["O", 0.8739, 0.4052, 0.827], ["Ta", 0.1269, 0.9364, 0.9455], ["O", 0.8641, 0.9879, 0.4726], ["Ta", 0.9476, 0.1516, 0.1062], ["O", 0.7588, 0.2106, 0.4496], ["O", 0.3705, 0.9521, 0.4806], ["O", 0.1048, 0.3124, 0.3967], ["O", 0.4463, 0.6564, 0.299], ["Ta", 0.5303, 0.8691, 0.8424], ["Ta", 0.7845, 0.6005, 0.4281], ["Ta", 0.9699, 0.2595, 0.7634], ["Ta", 0.669, 0.3561, 0.4555], ["O", 0.3715, 0.5429, 0.9998], ["La", 0.8143, 0.7914, 0.0853], ["O", 0.3141, 0.2671, 0.0019], ["O", 0.1333, 0.5811, 0.2991], ["O", 0.0929, 0.6654, 0.6105], ["O", 0.6587, 0.0985, 0.8619], ["Ta", 0.1251, 0.2572, 0.5491], ["O", 0.5916, 0.7065, 0.0871], ["Ta", 0.1197, 0.69, 0.4361], ["O", 0.9482, 0.8433, 0.2427]]}, "run_times": ["r²SCAN and HSE06 on the channel in our DFT code, 2 runs (3 to 12 atoms): 24 to 45 s each on 16 vCPUs (AMD EPYC, Intel Xeon).", "melt, quench and vibrations of the glass with PET-MAD, 6 runs (96 atoms): 793 to 2,011 s each on 4 vCPUs (AMD EPYC, Intel Xeon).", "r²SCAN relaxation of the glass in our DFT code, 6 runs (96 atoms): 142 to 574 s each on 16 vCPUs (AMD EPYC, Intel Xeon).", "levels of the glass in our DFT code, once with HSE06 and twice with dielectric-dependent PBE0, 6 runs (96 atoms): 222 to 411 s each on 16 vCPUs (AMD EPYC, Intel Xeon).", "melt and quench of the film with PET-MAD, 16 runs (127 atoms): 1,519 to 6,025 s each on 4 vCPUs (AMD EPYC).", "relaxation of the sheet on the film with PET-MAD and D3, 16 runs (163 atoms): 320 to 909 s each on 4 vCPUs (AMD EPYC).", "r²SCAN+rVV10 relaxation of the stack in our DFT code, 16 runs (163 atoms): 74 to 170 s each on 16 vCPUs (AMD EPYC, Intel Xeon)."]}